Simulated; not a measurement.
{"material": "NiSb on AlGaN₂(10-10)", "family": "contacts to nitride semiconductors", "design": {"semiconductor": "AlGaN2", "face": "(10-10)", "contact": "NiSb"}, "name": "NiSb on AlGaN₂(10-10)", "semiconductor": "AlGaN2", "semiconductor_face": "(10-10)", "contact": "NiSb", "contact_structure": "NiAs type", "contact_space_group": "P6_3/mmc", "spin": "none, so any magnetic order is left out", "terminating_element": null, "segregated_element": null, "method": "Periodic cells of alternating semiconductor and contact, each with two interfaces and its own orientation of the contact, which takes the strain. The learned potential PET-MAD chose each cell's endings and arrangement. Our DFT code then relaxed all but the semiconductor's middle in r²SCAN (PAW, 480 eV). A barrier joins r²SCAN's Fermi level to the bulk's HSE06 band edges through the electrostatic potential in that middle, with spin–orbit coupling in the valence edge. It is the named face's, and the interface energy is the mean of that face's and the opposite one's. The interface energy is against the bulk semiconductor and the strained contact, whose strain energy is the learned potential's, at the chemical potentials given, which are in the middle of any range that is left free, and against the pure element for any added atoms. That with no reservoir has each cell at the potentials that favour it least, of those that the two crystals allow with the difference between the two mixed elements held as given. A relaxation has settled once its forces are under 0.12 eV/Å and the next step promises under 0.03 eV, or once they are under 0.35 eV/Å and two steps have gained under 0.03 eV.", "check_against_measurements": {"summary": "This method failed its comparison with measurements on such contacts. Against published electron barriers of 13 contacts on GaN and AlN, it was 1.16 eV off (root mean square), though studies of n-type and p-type layers differ by more than that among themselves. Within one study, the difference between two contacts was 1.00 eV off, which is worse than the 0.42 eV of predicting none. AlGaN₂, BN, most compounds and interface energies are unchecked. That comparison came before the search was made to favour stoichiometric faces, and a rerun of most of its cases was still worse than predicting none. The calculated gaps of GaN and AlN are 3.15 and 5.61 eV, against a measured 3.43 (Liu et al., MRS Proceedings) and 6.02 (Physical Review B 82, 075208, 2010). So these values are this method's, and aren't known to be a real contact's.", "properties": {}}, "notes": ["with one cell, the barrier is that of the arrangement found, and another search could give a different one", "this face is nonpolar, but the ordered crystal's two sides differ, so the barrier is one side's, and is rough, as the potential's slope in the semiconductor's middle is followed in a straight line to the face", "every interface is clean and at 0 K; the search lets the outer 3 to 4 Å of each crystal mix, which for a reactive metal can take up most or all of the contact, as that may be only 11 Å thick", "the search is short and can miss the lowest arrangement, and the barriers have no image lowering or band bending", "the k-mesh is shifted to leave out the zone's centre, so states at a band's very edge aren't sampled; a negative barrier means that the Fermi level lies in the band, and its size is rough", "VASP supplied the band edges' small steps from the k-mesh to the true extrema, and the spin–orbit shift", "the two mixed elements' chemical potentials differ as the energies of formation of AlN and GaN do, or as nearly as the contact allows", "in choosing the cells, any more or less N than a stoichiometric face has was priced at whichever end of the semiconductor's range of chemical potentials favours it least", "AlGaN₂ is an ordered crystal, which stands for the alloy with equal parts"], "electron_barrier_eV": 2.23, "hole_barrier_eV": 1.95, "hse06_band_gap_eV": 4.18, "interface_energy_J_per_m2": 2.04, "interface_energy_with_no_reservoir_J_per_m2": 2.1, "values_are": "means over the cells", "cells_without_a_result": 0, "barrier_standard_error_eV": 0.27, "barrier_standard_error_is": "from the 0.27 eV by which such a contact's cells usually scatter", "chemical_potentials_against_the_elements_eV": {"Al": -2.6, "Ga": -0.65, "N": -0.65, "Ni": -0.25, "Sb": -0.25}, "cells": [{"contact_face": "(10-10)", "contact_strains_percent": [6.7, -0.4], "area_angstrom2": 64.1, "formula": "Al36Ga36N72Ni26Sb24", "electron_barrier_eV": 2.23, "hole_barrier_eV": 1.95, "interface_energy_J_per_m2": 2.04, "rough_electron_barrier_at_the_opposite_face_eV": 1.8, "k_mesh": [6, 2, 1], "largest_force_eV_per_angstrom": 0.07, "relaxation_settled": true, "thickest_mixed_layer_angstrom": 0.0, "contact_atoms": 50, "contact_atoms_over_3.6_angstrom_from_the_semiconductors": 36, "structure_from_the_learned_potential": {"lattice_angstrom": [[0.0, 5.098, 0.0], [-12.582, 0.0, 0.0], [-4.316, -0.068, 38.807]], "species": ["Sb", "Sb", "Sb", "Sb", "Sb", "Sb", "Ni", "Ni", "Ni", "Ni", "Ni", "N", "N", "N", "Al", "Al", "N", "Al", "Al", "Ga", "Ga", "Ga", "N", "N", "N", "Ga", "N", "N", "N", "Al", "N", "Al", "Al", "N", "Al", "N", "N", "N", "N", "Ga", "Ga", "Ga", "Ga", "Al", "N", "Al", "N", "Al", "N", "Al", "N", "Ga", "N", "Ga", "N", "Ga", "N", "Ga", "N", "Al", "N", "Al", "N", "Al", "N", "Al", "N", "Ga", "N", "Ga", "N", "Ga", "N", "Ga", "N", "Al", "N", "Al", "N", "Al", "N", "Al", "N", "Ga", "N", "Ga", "N", "Ga", "N", "Ga", "N", "Al", "N", "Al", "N", "Al", "N", "Al", "N", "Ga", "N", "Ga", "N", "Ga", "N", "Ga", "N", "Al", "N", "Al", "N", "Al", "N", "Al", "N", "Ga", "N", "Ga", "N", "Ga", "N", "Ga", "N", "Al", "Al", "Al", "N", "N", "Al", "N", "N", "N", "N", "N", "Ga", "Ga", "Ga", "N", "Ga", "N", "Al", "Al", "Al", "N", "N", "N", "Al", "N", "Ga", "N", "N", "Ga", "Ga", "N", "Ga", "Ni", "Ni", "Ni", "Sb", "Sb", "Sb", "Sb", "Sb", "Sb", "Ni", "Ni", "Ni", "Ni", "Ni", "Ni", "Sb", "Sb", "Sb", "Sb", "Sb", "Sb", "Ni", "Ni", "Ni", "Ni", "Ni", "Ni", "Sb", "Sb", "Sb", "Sb", "Sb", "Sb", "Ni", "Ni", "Ni", "Ni", "Ni", "Ni"], "cartesian_positions_angstrom": [[-11.426, 3.392, -15.218], [-3.006, 3.431, -15.141], [-7.176, 3.459, -15.104], [-1.069, 0.92, -13.965], [-5.015, 0.927, -13.872], [-9.012, 0.99, -13.867], [-11.344, 0.095, -13.401], [-9.42, 3.501, -13.307], [-11.988, 2.548, -12.994], [-6.967, 2.192, -12.972], [-3.005, 2.091, -12.977], [-6.318, 3.228, -11.445], [-3.15, 3.24, -11.448], [-9.44, 3.223, -11.349], [-6.301, 5.087, -11.302], [-3.148, 5.108, -11.316], [-12.56, 3.223, -11.31], [-12.545, 5.074, -11.232], [-9.469, 5.056, -11.2], [-4.735, 2.573, -10.538], [-1.584, 2.562, -10.499], [-7.864, 2.565, -10.466], [-4.728, 0.59, -10.442], [-7.871, 0.591, -10.432], [-1.566, 0.587, -10.442], [-10.992, 2.551, -10.426], [-10.999, 0.6, -10.358], [-4.723, 3.21, -8.683], [-1.58, 3.209, -8.657], [-4.719, 5.102, -8.614], [-7.864, 3.209, -8.639], [-1.579, 5.1, -8.604], [-7.857, 5.099, -8.589], [-11.0, 3.208, -8.605], [-11.007, 5.094, -8.548], [-3.15, 0.584, -7.725], [-6.286, 0.584, -7.719], [-0.01, 0.581, -7.706], [-9.425, 0.581, -7.698], [-3.155, 2.552, -7.741], [-6.28, 2.551, -7.733], [-0.013, 2.547, -7.722], [-9.427, 2.544, -7.704], [-6.288, 0.009, -5.895], [-6.29, 3.21, -5.916], [-3.146, 0.009, -5.899], [-3.148, 3.21, -5.919], [-12.585, 0.007, -5.886], [-12.584, 3.211, -5.908], [-9.432, 0.006, -5.881], [-9.434, 3.212, -5.9], [-7.864, 2.55, -4.994], [-7.864, 0.584, -4.994], [-4.718, 2.55, -4.994], [-4.718, 0.584, -4.994], [-1.573, 2.55, -4.994], [-1.573, 0.584, -4.994], [-11.009, 2.55, -4.994], [-11.009, 0.584, -4.994], [-4.718, 0.012, -3.178], [-4.718, 3.217, -3.178], [-1.573, 0.012, -3.178], [-1.573, 3.217, -3.178], [-11.009, 0.012, -3.178], [-11.009, 3.217, -3.178], [-7.864, 0.012, -3.178], [-7.864, 3.217, -3.178], [-6.291, 2.55, -2.27], [-6.291, 0.584, -2.27], [-3.145, 2.55, -2.27], [-3.145, 0.584, -2.27], [-12.582, 2.55, -2.27], [-12.582, 0.584, -2.27], [-9.436, 2.55, -2.27], [-9.436, 0.584, -2.27], [-3.145, 0.012, -0.454], [-3.145, 3.217, -0.454], [-12.582, 0.012, -0.454], [-12.582, 3.217, -0.454], [-9.436, 0.012, -0.454], [-9.436, 3.217, -0.454], [-6.291, 0.012, -0.454], [-6.291, 3.217, -0.454], [-4.718, 2.55, 0.454], [-4.718, 0.584, 0.454], [-1.573, 2.55, 0.454], [-1.573, 0.584, 0.454], [-11.009, 2.55, 0.454], [-11.009, 0.584, 0.454], [-7.864, 2.55, 0.454], [-7.864, 0.584, 0.454], [-1.573, 0.012, 2.27], [-1.573, 3.217, 2.27], [-11.009, 0.012, 2.27], [-11.009, 3.217, 2.27], [-7.864, 0.012, 2.27], [-7.864, 3.217, 2.27], [-4.718, 0.012, 2.27], [-4.718, 3.217, 2.27], [-3.145, 2.55, 3.178], [-3.145, 0.584, 3.178], [-12.582, 2.55, 3.178], [-12.582, 0.584, 3.178], [-9.436, 2.55, 3.178], [-9.436, 0.584, 3.178], [-6.291, 2.55, 3.178], [-6.291, 0.584, 3.178], [-12.582, 0.012, 4.994], [-12.582, 3.217, 4.994], [-9.436, 0.012, 4.994], [-9.436, 3.217, 4.994], [-6.291, 0.012, 4.994], [-6.291, 3.217, 4.994], [-3.145, 0.012, 4.994], [-3.145, 3.217, 4.994], [-1.574, 2.553, 5.906], [-1.577, 0.588, 5.908], [-11.01, 2.549, 5.892], [-11.007, 0.588, 5.894], [-7.863, 2.55, 5.889], [-7.864, 0.589, 5.896], [-4.714, 2.552, 5.902], [-4.718, 0.587, 5.904], [-11.009, 5.113, 7.706], [-7.863, 5.113, 7.707], [-4.71, 5.115, 7.72], [-11.01, 3.219, 7.708], [-7.861, 3.22, 7.706], [-1.581, 5.121, 7.732], [-4.708, 3.218, 7.731], [-1.58, 3.221, 7.735], [-12.573, 0.592, 8.601], [-6.29, 0.591, 8.61], [-9.434, 0.59, 8.61], [-9.436, 2.546, 8.59], [-6.294, 2.547, 8.592], [0.005, 2.546, 8.608], [-3.161, 0.588, 8.65], [-3.14, 2.547, 8.643], [-9.431, 3.228, 10.408], [-6.285, 5.135, 10.431], [-0.028, 5.141, 10.438], [-9.436, 5.128, 10.438], [-6.295, 3.234, 10.43], [-12.575, 3.237, 10.44], [-3.136, 3.242, 10.512], [-3.122, 5.135, 10.524], [-1.556, 0.63, 11.264], [-4.716, 2.519, 11.263], [-11.006, 0.634, 11.288], [-7.865, 0.629, 11.288], [-11.001, 2.553, 11.308], [-1.556, 2.484, 11.311], [-4.738, 0.622, 11.329], [-7.872, 2.546, 11.315], [-11.298, 4.671, 12.859], [-7.494, 4.664, 12.869], [-5.036, 0.756, 13.297], [-9.409, 3.397, 13.797], [-5.554, 3.375, 13.75], [-0.68, 3.428, 13.78], [-3.058, 0.806, 14.867], [-11.545, 0.889, 14.95], [-7.346, 0.827, 14.998], [-1.06, 4.673, 15.969], [-5.17, 4.677, 15.946], [-9.459, 4.687, 16.046], [-1.019, 2.127, 15.954], [-5.241, 2.101, 15.918], [-9.428, 2.143, 15.994], [-11.53, 3.441, 17.076], [-3.138, 3.377, 16.977], [-7.322, 3.438, 17.045], [-1.036, 0.866, 18.239], [-5.219, 0.863, 18.218], [-9.438, 0.888, 18.275], [-3.124, 4.674, 19.274], [-7.326, 4.701, 19.298], [-11.532, 4.702, 19.342], [-3.127, 2.136, 19.294], [-7.325, 2.148, 19.308], [-11.53, 2.15, 19.334], [-1.042, 3.426, 20.387], [-5.227, 3.42, 20.327], [-9.424, 3.426, 20.397], [-3.12, 0.836, 21.553], [-7.345, 0.862, 21.57], [-11.511, 0.872, 21.606], [-5.238, 4.678, 22.608], [-9.417, 4.676, 22.712], [-1.013, 4.66, 22.772], [-5.261, 2.115, 22.544], [-9.415, 2.114, 22.633], [-1.014, 2.124, 22.617]]}, "structure_relaxed_in_r2scan": {"lattice_angstrom": [[0.0, 5.098, 0.0], [-12.582, 0.0, 0.0], [-4.347, -0.069, 38.798]], "species": ["Sb", "Sb", "Sb", "Sb", "Sb", "Sb", "Ni", "Ni", "Ni", "Ni", "Ni", "N", "N", "N", "Al", "Al", "N", "Al", "Al", "Ga", "Ga", "Ga", "N", "N", "N", "Ga", "N", "N", "N", "Al", "N", "Al", "Al", "N", "Al", "N", "N", "N", "N", "Ga", "Ga", "Ga", "Ga", "Al", "N", "Al", "N", "Al", "N", "Al", "N", "Ga", "N", "Ga", "N", "Ga", "N", "Ga", "N", "Al", "N", "Al", "N", "Al", "N", "Al", "N", "Ga", "N", "Ga", "N", "Ga", "N", "Ga", "N", "Al", "N", "Al", "N", "Al", "N", "Al", "N", "Ga", "N", "Ga", "N", "Ga", "N", "Ga", "N", "Al", "N", "Al", "N", "Al", "N", "Al", "N", "Ga", "N", "Ga", "N", "Ga", "N", "Ga", "N", "Al", "N", "Al", "N", "Al", "N", "Al", "N", "Ga", "N", "Ga", "N", "Ga", "N", "Ga", "N", "Al", "Al", "Al", "N", "N", "Al", "N", "N", "N", "N", "N", "Ga", "Ga", "Ga", "N", "Ga", "N", "Al", "Al", "Al", "N", "N", "N", "Al", "N", "Ga", "N", "N", "Ga", "Ga", "N", "Ga", "Ni", "Ni", "Ni", "Sb", "Sb", "Sb", "Sb", "Sb", "Sb", "Ni", "Ni", "Ni", "Ni", "Ni", "Ni", "Sb", "Sb", "Sb", "Sb", "Sb", "Sb", "Ni", "Ni", "Ni", "Ni", "Ni", "Ni", "Sb", "Sb", "Sb", "Sb", "Sb", "Sb", "Ni", "Ni", "Ni", "Ni", "Ni", "Ni"], "cartesian_positions_angstrom": [[-11.408, 3.406, -15.219], [-2.973, 3.433, -15.161], [-7.116, 3.477, -15.107], [-1.054, 0.951, -13.975], [-4.992, 0.901, -13.902], [-8.985, 1.001, -13.84], [-11.348, 0.124, -13.43], [-9.458, 3.472, -13.326], [-11.984, 2.584, -13.001], [-6.895, 2.197, -12.98], [-3.017, 2.113, -12.97], [-6.321, 3.242, -11.427], [-3.151, 3.251, -11.428], [-9.447, 3.246, -11.35], [-6.309, 5.102, -11.309], [-3.147, 5.122, -11.326], [-12.568, 3.226, -11.289], [-12.538, 5.077, -11.259], [-9.477, 5.077, -11.203], [-4.736, 2.582, -10.536], [-1.585, 2.562, -10.497], [-7.873, 2.572, -10.479], [-4.732, 0.601, -10.44], [-7.877, 0.599, -10.42], [-1.562, 0.588, -10.442], [-10.996, 2.561, -10.432], [-11.005, 0.609, -10.346], [-4.724, 3.212, -8.673], [-1.581, 3.206, -8.648], [-4.721, 5.106, -8.622], [-7.867, 3.211, -8.639], [-1.576, 5.099, -8.614], [-7.862, 5.103, -8.593], [-11.0, 3.211, -8.6], [-11.011, 5.098, -8.553], [-3.15, 0.584, -7.723], [-6.288, 0.586, -7.715], [-0.013, 0.583, -7.7], [-9.427, 0.584, -7.693], [-3.156, 2.55, -7.741], [-6.284, 2.551, -7.736], [-0.012, 2.547, -7.723], [-9.429, 2.545, -7.706], [-6.289, 0.008, -5.897], [-6.29, 3.21, -5.915], [-3.146, 0.008, -5.902], [-3.148, 3.209, -5.917], [-12.586, 0.006, -5.888], [-12.583, 3.211, -5.906], [-9.433, 0.006, -5.882], [-9.434, 3.212, -5.897], [-7.864, 2.55, -4.994], [-7.864, 0.584, -4.994], [-4.718, 2.55, -4.994], [-4.718, 0.584, -4.994], [-1.573, 2.55, -4.994], [-1.573, 0.584, -4.994], [-11.009, 2.55, -4.994], [-11.009, 0.584, -4.994], [-4.718, 0.012, -3.178], [-4.718, 3.217, -3.178], [-1.573, 0.012, -3.178], [-1.573, 3.217, -3.178], [-11.009, 0.012, -3.178], [-11.009, 3.217, -3.178], [-7.864, 0.012, -3.178], [-7.864, 3.217, -3.178], [-6.291, 2.55, -2.27], [-6.291, 0.584, -2.27], [-3.145, 2.55, -2.27], [-3.145, 0.584, -2.27], [-12.582, 2.55, -2.27], [-12.582, 0.584, -2.27], [-9.436, 2.55, -2.27], [-9.436, 0.584, -2.27], [-3.145, 0.012, -0.454], [-3.145, 3.217, -0.454], [-12.582, 0.012, -0.454], [-12.582, 3.217, -0.454], [-9.436, 0.012, -0.454], [-9.436, 3.217, -0.454], [-6.291, 0.012, -0.454], [-6.291, 3.217, -0.454], [-4.718, 2.55, 0.454], [-4.718, 0.584, 0.454], [-1.573, 2.55, 0.454], [-1.573, 0.584, 0.454], [-11.009, 2.55, 0.454], [-11.009, 0.584, 0.454], [-7.864, 2.55, 0.454], [-7.864, 0.584, 0.454], [-1.573, 0.012, 2.27], [-1.573, 3.217, 2.27], [-11.009, 0.012, 2.27], [-11.009, 3.217, 2.27], [-7.864, 0.012, 2.27], [-7.864, 3.217, 2.27], [-4.718, 0.012, 2.27], [-4.718, 3.217, 2.27], [-3.145, 2.55, 3.178], [-3.145, 0.584, 3.178], [-12.582, 2.55, 3.178], [-12.582, 0.584, 3.178], [-9.436, 2.55, 3.178], [-9.436, 0.584, 3.178], [-6.291, 2.55, 3.178], [-6.291, 0.584, 3.178], [-12.582, 0.012, 4.994], [-12.582, 3.217, 4.994], [-9.436, 0.012, 4.994], [-9.436, 3.217, 4.994], [-6.291, 0.012, 4.994], [-6.291, 3.217, 4.994], [-3.145, 0.012, 4.994], [-3.145, 3.217, 4.994], [-1.574, 2.553, 5.908], [-1.576, 0.589, 5.904], [-11.01, 2.548, 5.894], [-11.007, 0.589, 5.889], [-7.864, 2.549, 5.891], [-7.863, 0.59, 5.894], [-4.715, 2.551, 5.903], [-4.718, 0.589, 5.9], [-11.007, 5.114, 7.705], [-7.865, 5.114, 7.708], [-4.712, 5.115, 7.719], [-11.008, 3.22, 7.705], [-7.862, 3.22, 7.705], [-1.581, 5.122, 7.732], [-4.708, 3.219, 7.728], [-1.58, 3.222, 7.733], [-12.571, 0.596, 8.592], [-6.291, 0.594, 8.606], [-9.435, 0.593, 8.603], [-9.437, 2.547, 8.596], [-6.294, 2.548, 8.593], [0.007, 2.548, 8.61], [-3.162, 0.591, 8.642], [-3.141, 2.547, 8.647], [-9.43, 3.235, 10.406], [-6.289, 5.137, 10.43], [-0.023, 5.148, 10.433], [-9.438, 5.133, 10.44], [-6.29, 3.238, 10.418], [-12.57, 3.246, 10.43], [-3.138, 3.248, 10.508], [-3.126, 5.14, 10.516], [-1.559, 0.646, 11.235], [-4.72, 2.518, 11.259], [-11.005, 0.638, 11.291], [-7.866, 0.636, 11.282], [-11.0, 2.559, 11.32], [-1.547, 2.494, 11.303], [-4.739, 0.628, 11.319], [-7.868, 2.558, 11.323], [-11.315, 4.654, 12.861], [-7.507, 4.638, 12.86], [-5.01, 0.727, 13.298], [-9.43, 3.388, 13.817], [-5.547, 3.379, 13.752], [-0.749, 3.481, 13.803], [-3.017, 0.831, 14.849], [-11.541, 0.867, 14.968], [-7.373, 0.821, 14.988], [-1.073, 4.674, 16.037], [-5.151, 4.688, 15.929], [-9.452, 4.654, 16.06], [-0.99, 2.13, 15.968], [-5.269, 2.088, 15.912], [-9.429, 2.12, 16.016], [-11.537, 3.434, 17.082], [-3.146, 3.365, 16.963], [-7.302, 3.419, 17.022], [-1.036, 0.87, 18.272], [-5.201, 0.843, 18.222], [-9.437, 0.871, 18.282], [-3.112, 4.67, 19.297], [-7.321, 4.673, 19.281], [-11.529, 4.686, 19.35], [-3.132, 2.132, 19.293], [-7.32, 2.123, 19.296], [-11.529, 2.131, 19.335], [-1.037, 3.417, 20.389], [-5.225, 3.404, 20.302], [-9.419, 3.403, 20.368], [-3.103, 0.843, 21.574], [-7.336, 0.846, 21.557], [-11.526, 0.863, 21.622], [-5.221, 4.69, 22.577], [-9.397, 4.663, 22.66], [-1.006, 4.662, 22.794], [-5.274, 2.122, 22.533], [-9.416, 2.098, 22.613], [-1.024, 2.13, 22.639]]}}], "notes_on_the_results": {"notes": ["the search could add or remove atoms at the chemical potentials given, as if from a reservoir, and the interface energy includes what that gained; had the two crystals been their only source, with pure elements left over or the alloy's proportions shifted, the same cells would give 2.10 J/m², or less if those elements reacted in turn"]}, "run_times": ["structure search with the learned potential PET-MAD (194 atoms): 1,089 s on 16 vCPUs (AMD EPYC).", "r²SCAN relaxation in our DFT code (194 atoms): 524 s on 16 vCPUs (AMD EPYC).", "r²SCAN single point in our DFT code (194 atoms): 1,350 s on 16 vCPUs (AMD EPYC)."]}